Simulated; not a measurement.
{"material": "amorphous SiO₂/largely crystalline HfO₂ with an oxide layer of 75% B and 25% In", "family": "dipole layers between amorphous silica and largely crystalline hafnia", "design": {"dopant": "B", "codopant": "In", "share": 25}, "added_cations_1e14_per_cm2": {"B": 5.44, "In": 1.81}, "method": "Learned potentials made this structure. NEP89 quenched the two films, and PET-MAD relaxed them, and then, with every mass set to 25 u, melted the middle of the stack at 5000 K, held it at 3200 K for 4.5 ps, cooled it to 1400 K in 9 ps and then to 100 K, and relaxed it. r²SCAN at 500 eV (PAW, Γ point, dipole correction) then relaxed it for up to 12 steps, towards 0.12 eV/Å. Atoms tagged 0 stayed where the potentials put them, and those tagged 2 moved as one body. The undoped stacks' and crystalline oxides' values were calculated beforehand in the DFT code, with the same PAW files. A threshold shift is the vacuum step of a blank, which is the same stack with a layer of HfO₂, less this stack's.", "check_against_measurements": "This method missed its check: for six elements, differences between mean shifts were 0.32 V off, where 0.25 was allowed and predicting no change gives 0.44. That supports a large change's direction, and not its size. The other quantities are unchecked. No measured shift was compared for B. No measured shift was compared for In.", "limits": "There is no silicon channel, gate metal or fixed charge, and the layer was put at the interface by hand. The potentials have no explicit long-range electrostatics. PET-MAD's energies favour large dipoles more than r²SCAN's do, so it probably exaggerates differences between layers. The slab's free faces can set its gap. The melt's height is fixed by an assumed volume for each oxide, which the added thickness mostly repeats.", "note": "This is one small glass. Its step scatters from glass to glass by 0.6 to 1.2 V, depending on the layer, so only the mean of many is a prediction. A state's shares are as the DFT code divides it among the atoms, and another division would give other shares.", "zero_of_the_shifts": "The blank only adds HfO₂ to HfO₂, which should shift nothing, yet its vacuum step lies 0.26 ± 0.05 V from that of the stack with no layer, for an unknown cause. So the zero of these shifts is unsure by about that much, and those from the blank were mostly more negative than the measured ones. This layer's mean shift is negative from the blank and positive from the stack with no layer, so the calculation doesn't show which way it moves a threshold.", "threshold_shift_of_all_cells_V": {"mean": -0.153, "standard_error": 0.076, "cells": 126, "mean_from_the_stack_with_no_layer": 0.111}, "r2SCAN": {"vacuum_step_hafnia_less_silica_eV": -0.348, "slab_gap_eV": 3.145, "highest_filled_state_shares": {"O": 0.95, "Si": 0.0, "Hf": 0.05, "B": 0.0, "In": 0.0}, "lowest_empty_state_shares": {"O": 0.53, "Si": 0.05, "Hf": 0.06, "B": 0.02, "In": 0.35}, "threshold_shift_V": -0.419, "largest_force_left_eV_per_angstrom": 0.052, "dopants": {"B": {"effective_coordination_number": 2.92, "oxygen_bond_angstrom": 1.38, "share_of_its_oxygens_on_Si": 0.29, "share_of_its_oxygens_on_Hf": 0.71}, "In": {"effective_coordination_number": 4.59, "oxygen_bond_angstrom": 2.13, "share_of_its_oxygens_on_Si": 0.2, "share_of_its_oxygens_on_Hf": 0.8}}, "Si_O_Si_bridges": 44, "oxygens_on_one_Si": 8, "O_O_bonds": 0}, "structure_from_the_learned_potentials": {"cell_angstrom": [10.5, 10.5, 29.0], "elements": "O Si Si O O Si Si O O Si O O O O O O Si Si O O O O O Si O O O O O Si O O Si Si Si O O O O O Si O Si O O Si O Si O O O O O O Si Si Si O Si O Si O O O O O Si Si Si O O O O O Hf O O O O O Hf O Hf O Hf O O O O Hf O O O O O Hf O Hf Hf O Hf O O Hf Hf O O O O Hf O O Hf O O Hf Hf O Hf Hf O Hf Hf O O O Hf O O O O Hf O Hf O O Hf Hf O O O O O O O O O B In B O O O B B O In B O O B O O O", "tags": "10001001011011011111001100001111101001110010110010011001110010110010011122221221212122121122222112222121121211221221121211111121211221122211111111111111111111111111", "positions_angstrom": [[1.103, 2.12, 12.854], [0.858, 0.258, 6.703], [0.683, 7.931, 6.355], [0.767, 7.976, 7.985], [9.167, 1.283, 12.068], [5.648, 7.048, 6.609], [1.409, 3.101, 6.768], [5.486, 8.094, 11.631], [6.904, 7.275, 5.557], [2.676, 2.326, 12.45], [9.883, 9.016, 12.939], [8.52, 2.298, 8.23], [6.65, 1.373, 13.39], [7.184, 9.973, 11.988], [2.857, 6.079, 8.074], [3.186, 8.71, 13.661], [2.163, 7.427, 13.777], [7.556, 1.02, 12.061], [1.788, 5.138, 10.099], [3.205, 0.832, 12.848], [10.346, 3.455, 6.51], [1.143, 9.414, 5.821], [3.386, 3.509, 13.273], [0.004, 8.133, 11.769], [4.306, 6.373, 5.953], [8.108, 4.556, 7.009], [7.948, 8.412, 7.642], [8.141, 2.042, 5.757], [7.868, 8.252, 10.278], [7.854, 2.856, 9.775], [9.595, 6.808, 11.376], [2.176, 8.07, 9.799], [5.316, 6.493, 11.351], [8.178, 8.204, 6.021], [6.581, 9.007, 10.884], [1.36, 10.481, 8.226], [1.685, 6.778, 5.827], [2.724, 2.709, 10.855], [6.038, 9.688, 9.529], [1.097, 7.568, 15.014], [8.206, 0.493, 6.311], [6.148, 6.028, 7.758], [10.259, 2.469, 12.04], [6.993, 0.261, 7.406], [2.922, 6.02, 14.126], [3.4, 10.261, 14.058], [1.627, 2.932, 8.355], [8.802, 3.104, 6.834], [0.038, 9.196, 10.438], [5.395, 8.51, 7.339], [6.852, 3.969, 9.26], [0.195, 2.995, 10.56], [1.381, 7.437, 12.342], [9.749, 0.4, 6.825], [2.838, 5.842, 6.48], [1.634, 3.516, 9.905], [8.248, 6.712, 10.477], [6.819, 6.051, 10.909], [6.639, 9.308, 8.074], [1.596, 1.596, 6.135], [4.1, 4.898, 13.784], [2.412, 4.269, 6.195], [4.905, 0.075, 14.555], [7.152, 1.656, 10.595], [9.667, 7.594, 5.831], [8.064, 9.692, 5.316], [2.666, 6.513, 9.609], [0.899, 9.18, 9.076], [7.376, 5.182, 8.326], [8.575, 5.968, 9.086], [8.331, 3.803, 11.214], [4.142, 6.333, 10.27], [4.604, 6.586, 21.873], [4.274, 8.335, 23.684], [3.125, 10.085, 23.258], [7.083, 4.836, 23.637], [2.147, 3.125, 18.238], [9.527, 8.338, 23.681], [7.126, 10.089, 21.678], [1.355, 9.911, 17.514], [0.462, 1.336, 22.151], [9.462, 5.333, 15.148], [5.718, 4.835, 22.159], [2.482, 5.389, 17.611], [3.128, 3.085, 23.255], [1.831, 4.841, 23.634], [9.196, 9.388, 16.324], [7.131, 6.58, 21.676], [9.966, 2.049, 17.115], [9.998, 8.839, 18.201], [4.602, 3.086, 21.865], [4.6, 10.088, 21.873], [9.853, 6.589, 21.868], [1.829, 1.336, 23.624], [9.526, 4.841, 23.684], [6.959, 10.215, 19.504], [7.723, 6.95, 14.991], [8.382, 6.586, 23.261], [5.716, 1.338, 22.162], [9.524, 1.331, 23.679], [8.38, 3.087, 23.266], [8.762, 5.785, 19.535], [1.876, 3.09, 21.671], [7.0, 3.171, 19.473], [8.237, 1.028, 16.639], [7.132, 3.086, 21.68], [6.758, 2.056, 17.667], [9.852, 3.09, 21.876], [6.116, 1.388, 20.074], [2.118, 10.062, 19.622], [9.846, 10.086, 21.863], [7.085, 8.335, 23.63], [9.869, 3.134, 15.276], [1.876, 10.083, 21.671], [1.88, 6.585, 21.671], [0.284, 2.741, 18.804], [6.92, 6.415, 19.189], [4.271, 1.34, 23.684], [7.276, 8.322, 16.401], [3.128, 6.585, 23.259], [8.884, 2.989, 19.459], [6.065, 3.712, 16.511], [4.559, 8.698, 18.208], [1.117, 3.964, 15.574], [5.941, 4.865, 20.079], [8.23, 7.852, 18.125], [0.467, 4.84, 22.157], [5.846, 7.228, 17.438], [1.833, 8.338, 23.628], [0.812, 1.139, 19.901], [6.02, 8.354, 19.906], [8.38, 10.085, 23.26], [7.082, 1.34, 23.639], [0.797, 5.772, 16.285], [6.978, 4.76, 17.856], [4.273, 4.831, 23.678], [0.466, 8.339, 22.153], [5.714, 8.337, 22.159], [0.496, 7.179, 17.75], [8.714, 0.037, 18.644], [0.436, 4.879, 19.901], [0.516, 8.609, 19.955], [6.306, 9.8, 17.612], [3.4, 8.998, 16.598], [3.911, 10.44, 19.005], [9.648, 3.61, 13.094], [9.638, 1.161, 14.847], [9.822, 5.169, 19.026], [10.448, 9.782, 14.684], [8.392, 5.878, 14.472], [7.994, 5.286, 13.232], [3.062, 8.082, 19.389], [4.942, 5.597, 12.606], [3.004, 4.044, 17.743], [6.232, 0.41, 14.339], [2.141, 10.439, 15.235], [1.785, 6.507, 19.403], [2.31, 9.762, 16.51], [7.133, 10.312, 15.177], [5.132, 4.552, 14.949], [8.576, 4.3, 12.491], [4.29, 3.745, 17.435], [10.112, 4.726, 17.745], [7.838, 2.903, 15.614]]}, "structure_after_r2SCAN": {"cell_angstrom": [10.5, 10.5, 29.0], "elements": "O Si Si O O Si Si O O Si O O O O O O Si Si O O O O O Si O O O O O Si O O Si Si Si O O O O O Si O Si O O Si O Si O O O O O O Si Si Si O Si O Si O O O O O Si Si Si O O O O O Hf O O O O O Hf O Hf O Hf O O O O Hf O O O O O Hf O Hf Hf O Hf O O Hf Hf O O O O Hf O O Hf O O Hf Hf O Hf Hf O Hf Hf O O O Hf O O O O Hf O Hf O O Hf Hf O O O O O O O O O B In B O O O B B O In B O O B O O O", "tags": "10001001011011011111001100001111101001110010110010011001110010110010011122221221212122121122222112222121121211221221121211111121211221122211111111111111111111111111", "positions_angstrom": [[1.266, 1.99, 12.712], [0.858, 0.258, 6.703], [0.683, 7.931, 6.355], [0.767, 7.976, 7.985], [9.271, 1.275, 11.973], [5.648, 7.048, 6.609], [1.409, 3.101, 6.768], [5.582, 8.096, 11.662], [6.904, 7.275, 5.557], [2.824, 2.34, 12.32], [9.946, 9.01, 12.92], [8.52, 2.298, 8.23], [6.769, 1.531, 13.281], [7.229, 10.024, 11.986], [2.857, 6.079, 8.074], [3.375, 8.782, 13.399], [2.321, 7.546, 13.618], [7.653, 1.065, 11.989], [1.836, 5.177, 10.105], [3.491, 0.894, 12.643], [10.346, 3.455, 6.51], [1.143, 9.414, 5.821], [3.398, 3.556, 13.192], [0.048, 8.146, 11.731], [4.306, 6.373, 5.953], [8.108, 4.556, 7.009], [7.948, 8.412, 7.642], [8.141, 2.042, 5.757], [7.938, 8.289, 10.287], [7.897, 2.884, 9.754], [9.669, 6.816, 11.303], [2.196, 8.119, 9.762], [5.368, 6.522, 11.29], [8.178, 8.204, 6.021], [6.644, 9.028, 10.897], [1.36, 10.481, 8.226], [1.685, 6.778, 5.827], [2.854, 2.767, 10.746], [6.062, 9.668, 9.539], [1.33, 7.812, 14.877], [8.206, 0.493, 6.311], [6.148, 6.028, 7.758], [10.401, 2.42, 11.98], [6.993, 0.261, 7.406], [3.017, 6.114, 14.032], [3.644, 10.311, 13.847], [1.627, 2.932, 8.355], [8.802, 3.104, 6.834], [0.045, 9.227, 10.426], [5.395, 8.51, 7.339], [6.852, 3.969, 9.26], [0.298, 2.997, 10.52], [1.463, 7.473, 12.236], [9.749, 0.4, 6.825], [2.838, 5.842, 6.48], [1.706, 3.557, 9.872], [8.301, 6.738, 10.433], [6.861, 6.077, 10.829], [6.639, 9.308, 8.074], [1.596, 1.596, 6.135], [4.145, 4.922, 13.693], [2.412, 4.269, 6.195], [5.141, 0.062, 14.386], [7.213, 1.664, 10.539], [9.667, 7.594, 5.831], [8.064, 9.692, 5.316], [2.69, 6.559, 9.595], [0.899, 9.18, 9.076], [7.376, 5.182, 8.326], [8.598, 5.984, 9.04], [8.43, 3.819, 11.132], [4.189, 6.444, 10.208], [4.936, 6.878, 21.632], [4.606, 8.628, 23.443], [3.457, 10.378, 23.017], [7.414, 5.128, 23.396], [2.451, 3.374, 18.038], [9.859, 8.631, 23.44], [7.457, 10.382, 21.437], [1.638, 10.121, 17.28], [0.793, 1.628, 21.91], [9.803, 5.539, 14.897], [6.05, 5.127, 21.918], [2.821, 5.632, 17.419], [3.46, 3.378, 23.014], [2.162, 5.134, 23.393], [9.477, 9.624, 16.124], [7.463, 6.872, 21.435], [10.256, 2.258, 16.942], [10.295, 9.06, 17.981], [4.933, 3.378, 21.624], [4.932, 10.381, 21.632], [10.184, 6.882, 21.627], [2.161, 1.628, 23.383], [9.858, 5.134, 23.443], [7.255, 10.496, 19.282], [8.005, 7.101, 14.778], [8.713, 6.878, 23.02], [6.048, 1.63, 21.922], [9.856, 1.624, 23.438], [8.712, 3.379, 23.025], [9.061, 6.02, 19.286], [2.208, 3.382, 21.43], [7.307, 3.449, 19.265], [8.516, 1.238, 16.453], [7.463, 3.379, 21.439], [7.046, 2.278, 17.473], [10.184, 3.382, 21.635], [6.428, 1.671, 19.849], [2.435, 10.334, 19.388], [10.178, 10.378, 21.622], [7.417, 8.628, 23.389], [10.156, 3.365, 15.165], [2.208, 10.375, 21.43], [2.212, 6.878, 21.43], [0.595, 2.998, 18.609], [7.234, 6.684, 18.944], [4.602, 1.633, 23.442], [7.572, 8.531, 16.16], [3.46, 6.877, 23.018], [9.19, 3.255, 19.226], [6.347, 3.907, 16.34], [4.871, 8.967, 17.972], [1.433, 4.15, 15.398], [6.264, 5.152, 19.843], [8.541, 8.065, 17.873], [0.799, 5.132, 21.916], [6.138, 7.485, 17.192], [2.165, 8.63, 23.387], [1.121, 1.393, 19.671], [6.324, 8.633, 19.665], [8.711, 10.378, 23.019], [7.414, 1.632, 23.398], [1.153, 5.981, 16.086], [7.278, 5.02, 17.606], [4.604, 5.124, 23.437], [0.797, 8.632, 21.912], [6.046, 8.63, 21.918], [0.8, 7.391, 17.548], [9.022, 0.265, 18.447], [0.743, 5.145, 19.646], [0.842, 8.877, 19.722], [6.641, 10.042, 17.382], [3.662, 9.146, 16.37], [4.213, 10.718, 18.707], [9.854, 3.646, 12.953], [9.891, 1.386, 14.671], [10.125, 5.418, 18.773], [10.696, 10.018, 14.478], [8.677, 6.025, 14.284], [8.202, 5.336, 13.11], [3.387, 8.36, 19.167], [4.97, 5.565, 12.478], [3.344, 4.293, 17.609], [6.429, 0.516, 14.197], [2.396, 10.561, 14.993], [2.109, 6.781, 19.186], [2.574, 9.911, 16.285], [7.394, 10.481, 14.99], [5.199, 4.582, 14.825], [8.757, 4.326, 12.385], [4.65, 4.009, 17.406], [10.403, 4.957, 17.49], [8.119, 3.13, 15.431]]}, "run_times": ["melt and quench of 2 cells with the learned potential PET-MAD, 64 runs (164 atoms): 2,029 to 5,369 s each on 4 vCPUs (AMD EPYC, Intel Xeon).", "r²SCAN relaxation, 127 runs (164 atoms): 110 to 740 s each on 16 vCPUs (AMD EPYC, Intel Xeon).", "HSE06 single point, 4 runs (164 atoms): 589 to 679 s each on 16 vCPUs (AMD EPYC)."]}